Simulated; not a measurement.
{"formula": "ErAgSn", "space_group": "P6_3mc", "property": "Seebeck coefficient against doping and temperature", "of": {"carriers": "holes"}, "method": {"name": "Boltzmann equation at a constant relaxation time, on r²SCAN's bands with spin–orbit coupling", "program": "VASP 6.6.1 and BoltzTraP2 26.3.1", "known_error": "In our tests on six undoped semimetals at 300 K, it had the wrong sign in four, and missed the measured coefficients by 9 to 177 μV/K. In later tests with our DFT code on ScAs and WSi₂, whose bands overlap by over 1 eV, it had the right signs, and missed their small coefficients by up to 7 μV/K. Our only test on a doped crystal whose bands overlap by over 0.1 eV in r²SCAN was Cu₃SbSe₄, which is really a semiconductor, and there it missed measured coefficients by up to 340 μV/K."}, "notes": ["The bands are VASP's, with its own PAW files, since our DFT code can't give spin–orbit coupling with the PAW files that we made to hold 4f in the core. So their gap without the coupling can differ from the ground state's.", "Each mass is that of one parabolic band with as many holes and the same conductivity or Seebeck coefficient. Those are of the holes alone, and count the undoped crystal's own among them.", "The values without an axis are for grains of all orientations side by side.", "While one sign of carrier conducts, the coefficient depends on how the relaxation time changes with energy, and not on its length. The second set of values has scattering in proportion to the density of states, which in doped crystals missed measurements by more, nearly always falling short, and sometimes had the wrong sign. Among undoped semimetals it had the measured sign in CoSi, NbP, NbAs, TaAs and ScAs, but on r²SCAN's bands not in Fe₂VAl.", "Doping only moves the Fermi level in the static crystal's bands, which is crude at 10²¹ per cm³. Phonon drag and polarons are left out, and whether the crystal can be so doped or so heated isn't calculated.", "The remaining notes are on the crystal's structure and ground state.", "Er is calculated as trivalent, with its 4f electrons held in the core, so their moment and levels are left out. Its PAW file is pslibrary's, regenerated with an added f projector that was set by agreement with VASP.", "The ground state's values with spin–orbit coupling are our DFT code's without it, plus the changes that VASP finds in r²SCAN, since our DFT code can't add it with our PAW files that hold 4f electrons in the core."], "caution": "Some of these results are doubtful; see the notes after them.", "structure": {"cell": {"a": 4.673, "c": 7.358}, "sites": [["Er", "2a", 0, 0, 0], ["Ag", "2b", "1/3", "2/3", 0.1802], ["Sn", "2b", "1/3", "2/3", 0.7794]], "relaxed_in": "r²SCAN", "starting_structure": "a calculated one from the Materials Project"}, "values": {"net_doping_per_cm3": [1e+18, 1e+19, 1e+20, 1e+21], "seebeck_coefficient_microvolt_per_K": {"300 K": [-14, -14, -14, 7], "600 K": [-25, -25, -25, 11], "900 K": [-31, -31, -29, 14]}, "seebeck_coefficient_with_scattering_by_density_of_states_microvolt_per_K": {"300 K": [5, 5, 4, -24], "600 K": [10, 10, 9, -17], "900 K": [11, 11, 10, -12]}, "seebeck_coefficient_by_axis_microvolt_per_K": {"a": {"300 K": [-13, -13, -14, 3], "600 K": [-25, -25, -25, 4], "900 K": [-31, -31, -30, 5]}, "c": {"300 K": [-15, -15, -14, 22], "600 K": [-27, -27, -24, 39], "900 K": [-31, -31, -26, 50]}}, "conductivity_over_relaxation_time_1e18_per_ohm_m_s": {"300 K": [81, 81, 78, 62], "600 K": [81, 81, 78, 65], "900 K": [82, 82, 80, 71]}, "conductivity_over_relaxation_time_by_axis_1e18_per_ohm_m_s": {"a": {"300 K": [100, 100, 99, 73], "600 K": [100, 100, 98, 78], "900 K": [100, 100, 99, 84]}, "c": {"300 K": [39, 39, 37, 38], "600 K": [40, 40, 38, 40], "900 K": [42, 42, 41, 45]}}, "undoped_seebeck_coefficient_microvolt_per_K": {"300 K": -14, "600 K": -25, "900 K": -31}, "undoped_seebeck_coefficient_with_scattering_by_density_of_states_microvolt_per_K": {"300 K": 5, "600 K": 10, "900 K": 11}, "undoped_seebeck_coefficient_by_axis_microvolt_per_K": {"a": {"300 K": -13, "600 K": -25, "900 K": -31}, "c": {"300 K": -15, "600 K": -27, "900 K": -31}}, "undoped_conductivity_over_relaxation_time_1e18_per_ohm_m_s": {"300 K": 81, "600 K": 81, "900 K": 82}, "undoped_conductivity_over_relaxation_time_by_axis_1e18_per_ohm_m_s": {"a": {"300 K": 100, "600 K": 100, "900 K": 100}, "c": {"300 K": 39, "600 K": 40, "900 K": 42}}, "undoped_carriers_of_each_sign_per_cm3": {"300 K": 4.4e+20, "600 K": 4.7e+20, "900 K": 5.2e+20}, "fermi_level_below_the_valence_band_top_eV": {"300 K": [0.73, 0.73, 0.75, 0.98], "600 K": [0.74, 0.74, 0.76, 0.97], "900 K": [0.75, 0.75, 0.77, 0.96]}, "conductivity_mass_in_electron_masses": {"300 K": [0.25, 0.26, 0.26, 0.46], "600 K": [0.27, 0.27, 0.28, 0.46], "900 K": [0.3, 0.3, 0.31, 0.46]}, "seebeck_mass_in_electron_masses": {"300 K": [0.2, 0.2, 0.2, 0.29], "600 K": [0.2, 0.2, 0.2, 0.37], "900 K": [0.23, 0.23, 0.23, 0.44]}, "highest_power_factor_over_relaxation_time_1e10_W_per_m_K2_s": {"300 K": 0.31, "600 K": 0.83, "900 K": 1.5}, "doping_at_that_power_factor_per_cm3": {"300 K": 1e+21, "600 K": 1e+21, "900 K": 1e+21}, "seebeck_coefficient_at_that_power_factor_microvolt_per_K": {"300 K": 7, "600 K": 11, "900 K": 14}, "overlap_of_these_bands_eV": 0.92}, "ground_state": {"method": "r²SCAN", "program": "our DFT code", "energy_above_hull_meV_per_atom": 0, "magnetic_order_without_4f_moments": "none"}, "notes_on_the_results": {"notes": ["The undoped crystal's own electrons and holes change the coefficient by 10 μV/K or more up to 10²⁰ per cm³ at 300 K, up to 10²⁰ at 600 K and up to 10²¹ at 900 K, and the second set's often at heavier doping and lower temperature too. Those values, of which some even have their sign reversed, hang on the overlap, and on giving electrons and holes the same relaxation time. r²SCAN can close a real gap. In our DFT code and without spin–orbit coupling, HSE06 gives these bands no gap.", "The bands have an overlap of 0.92 eV, against an overlap of 0.92 eV without spin–orbit coupling. A narrow gap or an overlap can change much with the method, and these results with it. The 4f electrons of Er are held in the core. That leaves out their moments, which would scatter the carriers, and their levels, which may lie in the gap and trap them.", "Within 0.3 eV of their top, the valence bands have maxima at a point near k = (0, 0, 0.1) (2 valleys) and at a point near k = (0, 0, 0.12) (2 valleys, 0.05 eV lower). Here k is in the reciprocal axes of the conventional cell. Valleys with a barrier of under 15 meV between them count as one.", "BoltzTraP2 interpolated the bands from 670 k-points that symmetry leaves distinct, and misses further points in and around the overlap by about 3 meV.", "If the real crystal has a gap, even HSE06 may leave it too narrow or closed, since the structure was relaxed without one, which can move the bonds that set it.", "The undoped values hang on the overlap, and the coefficient above all on the assumption that electrons and holes have the same relaxation time. At 300, 600 and 900 K the two sets disagree even in its sign, so the bands alone don't settle it.", "The highest power factor is sought among the dopings of 10¹⁷ to 10²¹ per cm³ that give the coefficient the carriers' own sign, and leave the Fermi level within 0.5 eV of the overlap. At 300, 600 and 900 K it is still rising at one of those limits. At 300, 600 and 900 K its coefficient is under 100 μV/K in size, so the carriers' own conduction of heat would leave a poor thermoelectric.", "The remaining notes are on the crystal's structure and ground state.", "Learned potentials relaxed some other structures of this formula and put them higher, and DFT didn't calculate them, so one may still be lower."]}, "run_times": {"this_property": ["VASP, r²SCAN single point, 2 runs (6 atoms): 1.8 min (48 k-points, light settings) and 3.5 min (486 k-points) on 4 vCPUs (AMD EPYC).", "VASP, r²SCAN single point with band energies (6 atoms, 486 k-points, bands at 88 k-points): 2.2 min on 16 vCPUs (AMD EPYC).", "VASP, r²SCAN+SOC single point with band energies, 4 runs (6 atoms, 486 k-points): from 22 min (bands at 30 k-points) to 57 min (bands at 246 k-points) on 16 vCPUs, summing to 2.8 h.", "BoltzTraP2, band interpolation and Boltzmann transport (6 atoms, 22 bands, 670 irreducible k-points): 37 s on 4 vCPUs (Intel Xeon).", "BoltzTraP2, band interpolation and search for valleys (6 atoms, 22 bands, 670 irreducible k-points): 23 s on 4 vCPUs (Intel Xeon).", "Together these used 46 vCPU-hours."]}}